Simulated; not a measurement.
{"conductor": "TiSi2 (C54)", "space_group": "Fddd (70)", "shape": "a free-standing (111) film with both faces ending in Si that, as cut, lies 0.28 Å above the next layer, of Si", "atoms_in_the_bare_cut's_repeat": "Ti4Si10", "cover_on_the_upper_face": "H", "nominal_thickness_nm_at_r²SCAN's_lattice": 0.87, "series": ["The (111) films of TiSi2 (C54) with both faces ending in Si that, as cut, lies 0.28 Å above the next layer, of Si, with H on the upper face", "Covers on the 0.87 nm (111) film of TiSi2 (C54) with both faces ending in Si that, as cut, lies 0.28 Å above the next layer, of Si"], "about": "The ballistic conductance counts the channels that are open along the current, with the atoms at rest. It's the most that this perfect periodic structure could pass, with ideal contacts, and isn't a resistivity: a real line conducts far less once it's longer than a mean free path, and roughness can scatter its surface's states most.", "method": "Plane-wave PAW DFT in VASP, in r²SCAN, PBEsol and RPBE, at 450 eV, with the datasets H, Si and Ti_pv, about 13 Å of vacuum and no dipole correction. The structure is r²SCAN's, and in PBEsol and RPBE it's scaled evenly to that method's own bulk volume, without being relaxed again. The self-consistent run, which gives the work function, has a Gaussian smearing of 0.06 eV, and k-points that span 60 Å or more. In its fixed potential we took the bands and their slopes at 202 k-points in r²SCAN. Our own script then continued each level linearly across its cell of that mesh, found the chemical potential at 300 K, and averaged the number of open channels over the electrons' energies. The bulk's values are calculated likewise, along the same direction. The nominal thickness is that of a layer that holds the conductor's atoms at the bulk's mean volume for an atom. The adsorption energy is over the bare film and half of a molecule of H2, at 0 K and with no zero-point energy, so a negative one binds. 1 fΩ m² is 10⁻¹⁵ Ω m², and one quantum is 77.5 µS.", "structure_found_by": "It's a flat cut through the crystal. It keeps r²SCAN's bulk lattice along its plane, in the shortest repeat. PBEsol relaxed all its atoms, both as cut and from a shaken start with no symmetry. The shaken one ended no lower, to within 6 meV, so r²SCAN then relaxed the other. Longer repeats and other packings weren't searched, so it needn't be the lowest form, and a real film might reconstruct or break up. One H atom in each repeat was then set on the upper face at 6 places in turn, and the whole film was shaken and relaxed in PBEsol. Those ended up to 0.64 eV apart, and r²SCAN relaxed the lowest, in any symmetry that it nearly had and that cost it no energy. It did the same for the next that was over 0.02 eV higher, and this is the lower of the two. Other coverages, other orders and starts beneath the face weren't tried. The cover has one atom in each repeat of the bare film, or 4.4 per nm². It's perfectly ordered, so it changes the bands but scatters nothing. Its atoms lie 4.8 Å apart, in rows that are 4.7 Å apart and run at 0° to [1-10] and 76° to [10-1]. r²SCAN's relaxation has 0.1 eV of smearing, and k-points that span 40 Å or more. With those it also tried a start with parallel moments and one with mixed signs. No moment of 0.1 μB stayed that lowers the cell by 3 meV, so the final runs start with no spin.", "tests": "Our sums gave free electrons' exact conductance within 1% in one, two and three dimensions, but they can miscount at a node or a small gap, usually upwards, unless the mesh there is very fine. Several metals' bulk conductances are within about 1% of those that a second code, our DFT code, gave by another method, and CoSi's and CuAl2's within 3%. A finer mesh moved most tested bulks' by at most about 1%. In seven films, of Cu, Ru, Mo, NiAl, MoP, CoSi and NbAs, a cutoff of 600 eV, 5 Å more vacuum, denser k-points or a finer mesh for the bands moved r²SCAN's conductance by at most 1.1%, its excess energy by 0.4% and its work function by 0.03 eV (0.7%). ", "lab_check": "The conductance hasn't been checked against measurements. The work functions missed our check, on 24 clean faces of ten elements, in films of 1.5 nm or more, against Derry, Kern and Worth's recommended values (as arXiv:1902.07811 quotes them). On average r²SCAN's were 0.28 eV (5.9%) off, PBEsol's 0.20 eV (4.2%) and RPBE's 0.41 eV (8.7%), mostly too low, where our mark was 5%. Their changes between faces were 38 to 43% off, against a mark of 35%, though about 89% had the right sign.", "doubts": ["Some of these results are doubtful; see the notes after them."], "results": {"r²SCAN": {"ballistic_conductance_along": {"[1-10]": {"in_quanta_of_2e2_over_h_per_nm_of_width": 3.67, "per_area_of_the_cross_section_per_fOhm_m2": 0.327, "the_bulk's_per_fOhm_m2": 0.622, "over_the_bulk's": 0.526, "over_the_bare_film's": 0.725, "quanta_with_the_chemical_potential_shifted_by_eV": {"-0.2": 3.93, "-0.1": 3.89, "+0.1": 3.49, "+0.2": 2.96}, "conductivity_over_the_bulk's_if_all_states_had_one_lifetime": 0.269}, "[10-1]": {"in_quanta_of_2e2_over_h_per_nm_of_width": 3.81, "per_area_of_the_cross_section_per_fOhm_m2": 0.34, "the_bulk's_per_fOhm_m2": 0.583, "over_the_bulk's": 0.583, "over_the_bare_film's": 0.836, "quanta_with_the_chemical_potential_shifted_by_eV": {"-0.2": 4.42, "-0.1": 4.03, "+0.1": 3.81, "+0.2": 3.43}, "conductivity_over_the_bulk's_if_all_states_had_one_lifetime": 0.36}}, "density_of_states_at_the_chemical_potential_per_eV_and_atom_of_the_conductor": 0.379, "the_bulk's_density_of_states": 0.356, "mean_of_the_two_faces'_work_functions_eV": 4.82, "adsorption_energy_eV_per_atom": -0.34}, "PBEsol": {"lengths_scaled_by": 0.9958, "ballistic_conductance_along": {"[1-10]": {"in_quanta_of_2e2_over_h_per_nm_of_width": 3.74, "per_area_of_the_cross_section_per_fOhm_m2": 0.335, "the_bulk's_per_fOhm_m2": 0.624, "over_the_bulk's": 0.537, "over_the_bare_film's": 0.718, "quanta_with_the_chemical_potential_shifted_by_eV": {"-0.2": 3.99, "-0.1": 3.96, "+0.1": 3.47, "+0.2": 2.92}, "conductivity_over_the_bulk's_if_all_states_had_one_lifetime": 0.266}, "[10-1]": {"in_quanta_of_2e2_over_h_per_nm_of_width": 3.8, "per_area_of_the_cross_section_per_fOhm_m2": 0.34, "the_bulk's_per_fOhm_m2": 0.586, "over_the_bulk's": 0.581, "over_the_bare_film's": 0.829, "quanta_with_the_chemical_potential_shifted_by_eV": {"-0.2": 4.45, "-0.1": 3.97, "+0.1": 3.78, "+0.2": 3.41}, "conductivity_over_the_bulk's_if_all_states_had_one_lifetime": 0.355}}, "density_of_states_at_the_chemical_potential_per_eV_and_atom_of_the_conductor": 0.417, "the_bulk's_density_of_states": 0.38, "mean_of_the_two_faces'_work_functions_eV": 4.79, "adsorption_energy_eV_per_atom": -0.37}, "RPBE": {"lengths_scaled_by": 1.0101, "ballistic_conductance_along": {"[1-10]": {"in_quanta_of_2e2_over_h_per_nm_of_width": 3.76, "per_area_of_the_cross_section_per_fOhm_m2": 0.332, "the_bulk's_per_fOhm_m2": 0.613, "over_the_bulk's": 0.542, "over_the_bare_film's": 0.74, "quanta_with_the_chemical_potential_shifted_by_eV": {"-0.2": 3.98, "-0.1": 3.91, "+0.1": 3.38, "+0.2": 2.87}, "conductivity_over_the_bulk's_if_all_states_had_one_lifetime": 0.272}, "[10-1]": {"in_quanta_of_2e2_over_h_per_nm_of_width": 3.86, "per_area_of_the_cross_section_per_fOhm_m2": 0.341, "the_bulk's_per_fOhm_m2": 0.576, "over_the_bulk's": 0.592, "over_the_bare_film's": 0.849, "quanta_with_the_chemical_potential_shifted_by_eV": {"-0.2": 4.5, "-0.1": 3.97, "+0.1": 3.76, "+0.2": 3.42}, "conductivity_over_the_bulk's_if_all_states_had_one_lifetime": 0.362}}, "density_of_states_at_the_chemical_potential_per_eV_and_atom_of_the_conductor": 0.443, "the_bulk's_density_of_states": 0.397, "mean_of_the_two_faces'_work_functions_eV": 4.68, "adsorption_energy_eV_per_atom": -0.16}}, "agreement_on_the_conductance_per_area": {"[1-10]": {"range_across_methods_as_percent_of_their_mean": 2, "it_is": "below the bulk's in every method"}, "[10-1]": {"range_across_methods_as_percent_of_their_mean": 0, "it_is": "below the bulk's in every method"}}, "inside_the_film": {"about": "In r²SCAN. The shares of the conductance along [1-10] weigh each state by its projections on the atoms' spheres, which favour d orbitals.", "layers": 14, "spacings_of_the_top_layers_in_the_bulk_and_here_A": [[0.279, 0.366], [0.93, 1.074], [0.326, 0.085]], "the_cover": {"atoms_per_nm2": 4.4, "height_over_the_conductor's_highest_atom_A": 0.31, "bonds_within_1.25_times_its_shortest_A": {"Si": [1.53]}, "percent_of_the_conductance": 0.2}, "percent_of_the_conductance_by_layer_from_the_top": [["Si", 2.5], ["Si", 2.3], ["Si", 2.5], ["Ti", 17.2], ["Ti", 14.9], ["Si", 1.4], ["Si", 2.0], ["Si", 2.2], ["Si", 1.9], ["Ti", 20.6], ["Ti", 20.4], ["Si", 3.9], ["Si", 4.5], ["Si", 3.6]]}, "structure_in_r²SCAN": {"repeat_A": [[4.7607, 0.0, 0.0], [1.2005, 4.7372, 0.0]], "currents'_directions": {"[1-10]": [1.0, 0.0, 0.0], "[10-1]": [0.246, 0.969, 0.0]}, "atoms_A": [["Si", 5.561, 1.735, 7.515], ["Si", 7.227, 4.183, 7.838], ["Si", 3.583, 1.515, 8.85], ["Ti", 4.836, 3.718, 9.034], ["Ti", 6.043, 0.926, 10.049], ["Si", 7.24, 3.15, 10.271], ["Si", 4.898, 5.051, 11.247], ["Si", 4.775, 2.564, 11.511], ["Si", 7.198, 4.425, 12.532], ["Ti", 7.164, 1.917, 12.723], ["Ti", 4.854, 3.854, 13.761], ["Si", 4.837, 1.357, 13.846], ["Si", 7.391, 3.22, 14.92], ["Si", 2.955, 0.98, 15.286], ["H", 1.356, 3.723, 15.593]]}, "notes_on_the_results": {"doubts": ["Of the bare film. An atom moved by 0.7 Å from the ideal cut, so this has partly rebuilt itself, and may no longer have the named faces or the crystal's packing."]}, "run_times": ["r²SCAN relaxation of a bulk crystal, in VASP, 4 runs (2 to 6 atoms): 14 to 345 s each on 16 vCPUs (AMD EPYC, Intel Xeon).", "r²SCAN bands of a bulk crystal, in VASP (6 atoms): 865 s on 32 vCPUs (AMD EPYC).", "PBEsol relaxation of a bulk crystal, in VASP, 4 runs (2 to 6 atoms): 5 to 232 s each on 16 vCPUs (AMD EPYC, Intel Xeon).", "PBEsol bands of a bulk crystal, in VASP (6 atoms): 338 s on 32 vCPUs (Intel Xeon).", "RPBE relaxation of a bulk crystal, in VASP, 4 runs (2 to 6 atoms): 10 to 154 s each on 16 vCPUs (AMD EPYC, Intel Xeon).", "RPBE bands of a bulk crystal, in VASP (6 atoms): 447 s on 32 vCPUs (AMD EPYC).", "PBEsol relaxation of a film, in VASP, 10 runs (14 to 15 atoms): 206 to 2,189 s each on 16 vCPUs (AMD EPYC, Intel Xeon).", "r²SCAN relaxation of a film, in VASP, 3 runs (14 to 15 atoms): 2,848 to 3,233 s each on 16 vCPUs (AMD EPYC, Intel Xeon).", "r²SCAN single point of a film, in VASP, 7 runs (14 to 15 atoms): 670 to 2,009 s each on 16 vCPUs (AMD EPYC, Intel Xeon).", "r²SCAN bands of a film, in VASP, 2 runs (14 to 15 atoms): 2,763 to 3,531 s each on 16 vCPUs (Intel Xeon).", "r²SCAN single point of a bulk crystal, in VASP, 2 runs (2 to 6 atoms): 27 to 905 s each on 16 vCPUs (AMD EPYC).", "PBEsol bands of a film, in VASP, 2 runs (14 to 15 atoms): 1,292 to 1,571 s each on 16 vCPUs (AMD EPYC).", "PBEsol single point of a bulk crystal, in VASP, 2 runs (2 to 6 atoms): 9 to 405 s each on 16 vCPUs (AMD EPYC, Intel Xeon).", "RPBE bands of a film, in VASP, 2 runs (14 to 15 atoms): 1,062 to 1,596 s each on 16 vCPUs (AMD EPYC, Intel Xeon).", "RPBE single point of a bulk crystal, in VASP, 2 runs (2 to 6 atoms): 9 to 542 s each on 16 vCPUs (AMD EPYC, Intel Xeon).", "PBEsol relaxation of a film, in VASP, which ended unfinished (15 atoms): 2,376 s on 16 vCPUs (AMD EPYC).", "r²SCAN relaxation of a molecule, in VASP, 2 runs (2 atoms): 26 to 31 s each on 16 vCPUs (AMD EPYC).", "r²SCAN single point of a molecule, in VASP (2 atoms): 12 s on 16 vCPUs (AMD EPYC).", "PBEsol single point of a film, in VASP (14 atoms): 367 s on 16 vCPUs (AMD EPYC).", "PBEsol relaxation of a molecule, in VASP, 2 runs (2 atoms): 6 to 11 s each on 16 vCPUs (AMD EPYC, Intel Xeon).", "PBEsol single point of a molecule, in VASP (2 atoms): 7 s on 16 vCPUs (AMD EPYC).", "RPBE single point of a film, in VASP (14 atoms): 708 s on 16 vCPUs (Intel Xeon).", "RPBE relaxation of a molecule, in VASP, 2 runs (2 atoms): 6 to 25 s each on 16 vCPUs (AMD EPYC).", "RPBE single point of a molecule, in VASP (2 atoms): 8 s on 16 vCPUs (AMD EPYC)."]}